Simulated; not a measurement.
{"formula": "TaTe3", "space_group": "Cmcm", "property": "band gap", "method": {"name": "HSE06, without phonons or spin–orbit coupling, but for the values that name the coupling", "program": "dft", "known_error": "In our tests HSE06 closed several narrow gaps, of up to 0.3 eV, and an optical one of 0.75 eV. A zero can also be false where the real crystal has a lower symmetry."}, "notes": ["The calculation keeps the crystal's symmetry, so it could miss a gap that needs orbitals or charges to order, or atoms to pair."], "caution": "The crystal's structure or ground state is in some doubt; see the notes after the results.", "structure": {"cell": {"a": 3.641, "b": 13.544, "c": 8.717}, "sites": [["Ta", "4c", 0, 0.2378, 0.25], ["Te", "4c", 0, 0.5817, 0.25], ["Te", "8f", 0, 0.1491, 0.5663]], "relaxed_in": "r²SCAN+rVV10", "starting_structure": "a calculated one from the Alexandria database"}, "values": {"band_gap_eV": 0.0, "band_gap_with_spin_orbit_eV": 0.0}, "ground_state": {"method": "r²SCAN+rVV10", "program": "dft", "energy_above_hull_meV_per_atom": 15, "band_gap_eV": 0.0, "band_gap_with_spin_orbit_eV": 0.0, "magnetic_order": "none"}, "notes_on_the_results": {"notes": ["When HSE06 is made self-consistent with spin–orbit coupling, there is still no gap.", "The remaining notes are on the crystal's structure and ground state.", "Another structure of this formula, one built by analogy with a form of TaSe₃, in space group P2_1/m, lies 13 meV per atom below the crystal."]}, "run_times": {"this_property": ["HSE06 single point with band energies (8 atoms, 81 k-points, bands at 12 k-points): 2.7 min on 16 vCPUs (AMD EPYC).", "HSE06 single point (8 atoms, 81 k-points): 43 s on 16 vCPUs (AMD EPYC).", "r²SCAN+SOC single point with band energies (8 atoms, 144 k-points, with a search for the band edges over many further k-points): 15 s on 16 vCPUs (AMD EPYC).", "HSE06+SOC single point with band energies (8 atoms, 81 k-points, bands at 4 k-points): 9.0 min on 32 vCPUs (AMD EPYC).", "r²SCAN single point, 2 runs (8 atoms): 7 s (40 k-points) and 17 s (450 k-points) on 4 vCPUs (AMD EPYC).", "r²SCAN single point with band energies (8 atoms, 270 k-points, bands at 208 k-points): 13 s on 16 vCPUs (AMD EPYC).", "Together these used 5.9 vCPU-hours."]}}